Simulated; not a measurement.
{"material": "HfO2 with Nd on 18.8% of the cation sites and compensating vacancies on 4.69% of the O sites, stress-free", "series": ["HfO2 with 6 X on cation sites and 3 anion vacancies, in a cell of 32 formula units, stress-free: the element X changes", "HfO2 with 2n Nd on cation sites and n anion vacancies, in a cell of 32 formula units, stress-free: the number n changes", "Fluorite oxides with 6 Nd on cation sites and 3 anion vacancies, in a cell of 32 formula units, stress-free: the host changes"], "method": "Plane-wave PAW DFT in our DFT code, with static nuclei, in a neutral periodic cell of 32 formula units, Hf26Nd6O61. Structures were searched with the learned potential PET-MAD, which also proposed the steps, and relaxed on r²SCAN+rVV10's forces at the k-point (¼, ¼, ¼). Values in r²SCAN, PBEsol and LDA are each relaxed again in that functional, on its own lattice, and HSE06's are single points on the r²SCAN+rVV10 structures. Energies, gaps and charges are taken on four k-points that include Γ, after a search for lower electronic states, which also tries spin in the main method, and in the others if the gap is narrow. A gap is between the last filled and the first empty level there, a defect's included. The smooth cutoff is centred at 570 eV, or 510 eV in HSE06. The cell's edges are free and its angles held. The polar phase's long axis is a, its polar and spacer layers alternate along b, and its polar axis is c. Space groups are those of the pure oxides. The starting state was tested for a plateau by relaxing its atoms further, towards 0.001 eV/Å, and then its cell if they moved, and any fall of over 0.5 meV per formula unit was kept. The reversed states and any minimum on a route weren't tested so. The cations are in one fixed quasi-random arrangement. The 4f shell of Nd is held in the core. Coordinations are Hoppe's effective ones, with their weighted bond lengths. The dopants' and vacancies' sites aren't searched again in the reversed state, so it can differ in energy. Uniform reversal is a climbing elastic band on which the rows of anions along c are held in step, as is the ions' net shift along a and b. The atoms are otherwise free. A barrier is its top over the starting state. That top wasn't tested for a second unstable direction, so a lower way may lie beside it. The polarisation is half the charge that a reversal moves along c, by Berry phases. Those phases, and the images' and the reversed state's energies, are at (¼, ¼, ¼). The steepest slope is the field along c at which the band's own path would run downhill throughout. Nothing is relaxed in a field, so it only estimates the intrinsic coercive field. Real films switch by nuclei and moving walls, at lower fields.", "known_errors": ["The checks against measurements give mean differences, for r²SCAN+rVV10 unless another method is named. Our marks were set beforehand. A value's is in brackets, and changes between compositions or stresses have to be within 50% of their size, with 80% going the right way.", "The polarisation by the tetragonal route, against spontaneous ones inferred from Y-doped HfO2 films: 12% off on 3 values (mark 20%). This met our marks.", "That polarisation, against √3 times the remanent one of (111) HfO2 films with Ce, Y or Zr: 2.1 times as large on 5 values (mark 20%); the changes are 46% off; 2 of 2 go the right way. This missed our marks. A remanent value counts only the part of a film that is polar and switches.", "The steepest slope of a uniform reversal's energy against its polarisation, on the route where it's least, against the coercive fields along c of (111) HfO2 films with Ce, Y or Zr: 7.7 times as large on 5 values (mark 50%). This missed our marks. Films switch by nuclei and moving walls.", "Barriers have no measured values. Other dopants weren't checked, nor the effects of vacancies or strain.", "VASP's r²SCAN+rVV10 differs by 4% on 22 barriers (of 74 meV per formula unit on average).", "In undoped crystals, on 24 barriers (of 106 meV per formula unit on average), the differences from the RPA are 5% for r²SCAN+rVV10, 7% for r²SCAN, 5% for PBEsol, 9% for LDA and 12% for HSE06.", "The free path is searched twice, the second time harder, and the lower sound one is kept. ", "Our DFT code warns that the Berry phases' mesh is coarse, but 2×2×4 k-points changed 15 polarisations by 0.3% at most.", "Another quasi-random arrangement of the dopants changed 48 uniform barriers by 11% on average, and 37 meV per formula unit at most."], "doubts": ["Some of these results are doubtful; see the notes after them."], "starting_state": {"r²SCAN+rVV10": {"a_b_c_A": [5.268, 5.118, 5.164], "volume_per_cation_site_A3": 34.81, "by_element": {"Nd": {"coordination": 6.9, "bond_A": 2.381, "bader_charge_e": 2.21}, "Hf": {"coordination": 6.5, "bond_A": 2.129, "bader_charge_e": 2.71}, "O": {"coordination": 3.3, "bond_A": 2.152, "bader_charge_e": -1.37}}, "mean_anion_shifts_from_fluorite_A": {"tetragonal_along_a": 0.262, "polar_along_c": 0.198, "antipolar_along_c": 0.199}}, "gap_eV": {"r²SCAN+rVV10": 4.04, "HSE06": 5.16}}, "uniform_reversal": {"by the tetragonal structure": {"motion": "The threefold oxygens go back through their fluorite sites, and the same layers end polar.", "no_band_to_a_reversed_state": "In r²SCAN+rVV10 the reversed state relaxed to a structure nearer to the tetragonal phase. It ended 0.42 Å rms from the pure tetragonal phase, with 9 atoms over 0.7 Å from its sites, and 47% of the way to the polar phase.", "r²SCAN+rVV10": {"tetragonal_minimum": "a distorted one, in which only 25% of the Hf and Zr that could have eight bonds keep them", "anions'_mean_travel_against_the_cations_A": 0.151, "effective_charge_of_an_anion_over_that_travel_e": -2.0, "images": {"charge_switched_uC_per_cm2": [0.0, 3.8, 8.3, 14.1, 19.3, 23.6, 26.4], "energy_meV_per_formula_unit": [0.0, 9.6, 26.7, 34.9, 25.9, 9.2, 1.1], "largest_force_left_eV_per_A": 0.08}}, "top": {"r²SCAN+rVV10": {"a_b_c_A": [5.258, 5.134, 5.169], "volume_per_cation_site_A3": 34.88, "by_element": {"Nd": {"coordination": 7.1, "bond_A": 2.39, "bader_charge_e": 2.21}, "Hf": {"coordination": 6.2, "bond_A": 2.121, "bader_charge_e": 2.72}, "O": {"coordination": 3.2, "bond_A": 2.146, "bader_charge_e": -1.38}}, "mean_anion_shifts_from_fluorite_A": {"tetragonal_along_a": 0.239, "polar_along_c": 0.11, "antipolar_along_c": 0.117}}, "gap_eV": {"r²SCAN+rVV10": 4.1, "HSE06": 5.22}}}, "with the layers changing roles": {"motion": "The spacer layers turn polar as the polar ones turn into spacers. Halfway is the Pbcn structure, or the tetragonal one where the antipolar shift vanishes.", "no_band_to_a_reversed_state": "In r²SCAN+rVV10 the reversed state relaxed to a structure nearer to the cubic phase. It ended 0.40 Å rms from the pure cubic phase, with 9 atoms over 0.7 Å from its sites, and 23% of the way to the antipolar phase."}, "across the cation planes": {"motion": "The threefold oxygens go on through a plane of cations, by the Pbcm structure. That moves charge the opposite way to the other two routes.", "no_band_to_a_reversed_state": "In r²SCAN+rVV10 the reversed state relaxed to a structure nearer to the tetragonal phase. It ended 0.43 Å rms from the pure tetragonal phase, with 7 atoms over 0.7 Å from its sites, and 26% of the way to the polar phase."}}, "notes_on_the_results": {"doubts": ["The cell that is listed as the polar phase is strongly distorted, and lies 30% of the way to the tetragonal phase. The other energies count from it."]}, "run_times": ["tighter r²SCAN+rVV10 relaxations of the phases in our DFT code, 12 runs (93 atoms): 71 to 270 s each on 8 vCPUs (AMD EPYC, AMD EPYC 9755, Intel Xeon).", "one route's r²SCAN+rVV10 relaxations and elastic bands in our DFT code, with starts and steps from PET-MAD, 3 runs (93 atoms): 720 to 2,629 s each on 8 vCPUs (AMD EPYC, Intel Xeon).", "r²SCAN+rVV10 single points in our DFT code, with a search for lower electronic states and Bader charges (93 atoms): 1,029 s on 16 vCPUs (Intel Xeon 6975P-C).", "the phases, bands and saddle relaxed again in r²SCAN, in our DFT code, with steps from PET-MAD (93 atoms): 1,191 s on 8 vCPUs (Intel Xeon).", "tighter r²SCAN relaxations of the phases in our DFT code (93 atoms): 260 s on 8 vCPUs (AMD EPYC).", "r²SCAN single points in our DFT code, with a search for lower electronic states (93 atoms): 245 s on 16 vCPUs (Intel Xeon).", "the phases, bands and saddle relaxed again in PBEsol, in our DFT code, with steps from PET-MAD (93 atoms): 608 s on 8 vCPUs (Intel Xeon).", "tighter PBEsol relaxations of the phases in our DFT code (93 atoms): 326 s on 8 vCPUs (Intel Xeon).", "PBEsol single points in our DFT code, with a search for lower electronic states (93 atoms): 250 s on 16 vCPUs (AMD EPYC).", "the phases, bands and saddle relaxed again in LDA, in our DFT code, with steps from PET-MAD (93 atoms): 297 s on 8 vCPUs (AMD EPYC).", "tighter LDA relaxations of the phases in our DFT code (93 atoms): 283 s on 8 vCPUs (Intel Xeon).", "LDA single points in our DFT code, with a search for lower electronic states (93 atoms): 135 s on 16 vCPUs (Intel Xeon).", "HSE06 single points in our DFT code, with a search for lower electronic states (93 atoms): 50 s on one H100.", "r²SCAN+rVV10 single points in our DFT code, with a search for lower electronic states and Berry phases (93 atoms): 321 s on 16 vCPUs (Intel Xeon 6975P-C).", "r²SCAN+rVV10 single points in our DFT code, with a search for lower electronic states, 2 runs (93 atoms): 118 to 176 s each on 16 vCPUs (AMD EPYC)."]}